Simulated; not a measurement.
{"formula": "Tm5(BO3)2F9", "space_group": "C2/c", "property": "elastic stiffness", "method": {"name": "r²SCAN, from the stresses under strains of about 1% with the atoms relaxed, at 0 K", "program": "our DFT code", "known_error": "In our tests of r²SCAN on semiconductors and insulators without moments, the bulk modulus was typically 6% from the measured one (167 crystals), and the shear modulus 4%, mostly too high (57)."}, "notes": ["The constants are the independent ones, in Voigt's notation, with x along a and y in the plane of a and b.", "The first three moduli are a polycrystal's, as Hill's means of Reuss's and Voigt's bounds, and they give the sound speeds and the Debye temperature. The hydrostatic bulk modulus is a single crystal's, in the limit of zero pressure. The minimum conductivity is Cahill's estimate of what vibrations alone would carry in the same solid fully disordered, at high temperature, and isn't the crystal's.", "An elastically stable crystal can still have unstable vibrations.", "With 4f held in the core, any softening from those electrons' order or their response to a strain is left out. In our tests on 19 such crystals of trivalent lanthanides, eight of them elements, the bulk modulus was typically 4% from the measured one.", "The remaining notes are on the crystal's structure and ground state.", "Tm is calculated as trivalent, with its 4f electrons held in the core, so their moment and levels are left out. Its PAW file is pslibrary's, regenerated with an added f projector that was set by agreement with VASP.", "Tm's empty 4f level may really lie below the conduction band, and narrow the gap.", "The gap in r²SCAN is usually too narrow, unless a real 4f level lies inside it."], "values": {"bulk_modulus_GPa": 139, "shear_modulus_GPa": 63.7, "young_modulus_GPa": 166, "poisson_ratio": 0.3, "elastically_stable": true, "elastic_constants_GPa": {"C11": 174, "C12": 98.3, "C13": 81.0, "C22": 236, "C23": 121, "C33": 281, "C44": 79.6, "C55": 58.3, "C66": 64.9, "C15": 17.0, "C25": -12.5, "C35": -7.7, "C46": -14.4}, "density_g_per_cm3": 7.87, "hydrostatic_bulk_modulus_GPa": 135, "bulk_modulus_bounds_GPa": [135, 144], "shear_modulus_bounds_GPa": [60.9, 66.6], "universal_anisotropy_index": 0.53, "bulk_over_shear_modulus": 2.19, "young_moduli_along_x_y_z_GPa": [120, 152, 211], "linear_compressibilities_along_x_y_z_per_TPa": [4.1, 1.65, 1.65], "longitudinal_sound_speed_km_per_s": 5.34, "transverse_sound_speed_km_per_s": 2.85, "mean_sound_speed_km_per_s": 3.18, "debye_temperature_K": 427, "minimum_lattice_thermal_conductivity_W_per_m_K": 1.3}, "structure": {"cell": {"a": 20.098, "b": 5.952, "c": 8.125, "beta": 100.21}, "sites": [["Tm", "4e", 0, 0.1118, 0.25], ["Tm", "8f", 0.1097, 0.3891, 0.9072], ["Tm", "8f", 0.1939, 0.122, 0.3199], ["B", "8f", 0.1113, 0.0965, 0.5633], ["O", "8f", 0.0906, 0.2412, 0.4343], ["O", "8f", 0.0925, 0.1037, 0.718], ["O", "8f", 0.1596, 0.0609, 0.0397], ["F", "4e", 0, 0.4875, 0.25], ["F", "8f", 0.0316, 0.1839, 0.9882], ["F", "8f", 0.1322, 0.4281, 0.1861], ["F", "8f", 0.2107, 0.425, 0.4815], ["F", "8f", 0.2258, 0.2193, 0.7862]], "relaxed_in": "r²SCAN", "starting_structure": "a calculated one from the Materials Project"}, "ground_state": {"method": "r²SCAN", "program": "our DFT code", "energy_above_hull_meV_per_atom": 17, "magnetic_order_without_4f_moments": "none"}, "run_times": {"this_property": ["Our DFT code, r²SCAN relaxation in a fixed cell for the elastic constants, 9 runs (44 atoms, 48 k-points): from 15 s (2 steps) to 2.8 min (6 steps) on 16 vCPUs, summing to 11 min."]}}